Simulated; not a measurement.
{"formula": "Cs3ErY2Te6", "space_group": "C2/m", "property": "band gap", "method": {"name": "HSE06, without phonons or spin–orbit coupling, but for the values that name the coupling", "program": "our DFT code", "known_error": "In our tests on six semiconductors with 4f electrons in the core, HSE06's gap was narrower than the measured one, mostly an edge of absorption, by 0.35 eV on average and by up to 0.6."}, "notes": ["HSE06's band edges were sought on its k-mesh, at points where the ground state's bands lie at or near their edges, and where its own levels pointed to a narrower gap. So a place that symmetry doesn't fix is usually taken from those bands, and is only rough.", "Real 4f levels can lie within the gap, and absorb light below it.", "Coordinates of k are in the reciprocal axes of the conventional cell.", "The remaining notes are on the crystal's structure and ground state.", "Er is calculated as trivalent, with its 4f electrons held in the core, so their moment and levels are left out. Its PAW file is pslibrary's, regenerated with an added f projector that was set by agreement with VASP.", "The ground state's values with spin–orbit coupling are our DFT code's without it, plus the changes that VASP finds in r²SCAN, since our DFT code can't add it with our PAW files that hold 4f electrons in the core."], "caution": "The crystal's structure or ground state is in some doubt; see the notes after the results.", "values": {"band_gap_eV": 1.93, "gap_type": "indirect", "valence_top_at": "Γ", "conduction_bottom_at": "zone-boundary point k = (0, 1, 0)", "least_direct_gap_eV": 2.59, "least_direct_gap_at": "near k = (0.51, 0.28, −0.46)", "band_gap_with_spin_orbit_eV": 1.64, "least_direct_gap_with_spin_orbit_eV": 2.46}, "structure": {"cell": {"a": 7.774, "b": 13.466, "c": 9.224, "beta": 106.32}, "sites": [["Cs", "2a", 0, 0, 0], ["Cs", "4g", 0, 0.3323, 0], ["Er", "2d", 0, 0.5, 0.5], ["Y", "4h", 0, 0.1666, 0.5], ["Te", "4i", 0.2331, 0, 0.6913], ["Te", "8j", 0.2289, 0.3347, 0.6908]], "relaxed_in": "r²SCAN+rVV10", "starting_structure": "a calculated one from the Alexandria database"}, "ground_state": {"method": "r²SCAN+rVV10", "program": "our DFT code", "energy_above_hull_meV_per_atom": 1, "band_gap_eV": 1.55, "band_gap_with_spin_orbit_eV": 1.26, "magnetic_order_without_4f_moments": "none"}, "notes_on_the_results": {"notes": ["The gap with spin–orbit coupling is HSE06's, less the 0.29 eV that the coupling takes from the gap in VASP's r²SCAN on this structure. That is only an estimate, and may be too wide, since VASP's band edges weren't searched for. The least direct gap with it is estimated in the same way. The coupling can't be added in our DFT code, since our PAW files with 4f electrons in the core are only scalar-relativistic.", "The remaining notes are on the crystal's structure and ground state.", "The ground state's band edges weren't searched for again with spin–orbit coupling, so its gap with that may be too wide."]}, "run_times": {"this_property": ["Our DFT code, HSE06 single point with band energies (12 atoms, 3×3×3 k-mesh, bands at 8 k-points): 9.6 min on 16 vCPUs (Intel Xeon)."]}}